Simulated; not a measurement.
{"formula": "Ru2AlGe", "space_group": "P4/mmm", "property": "electric field gradients and quadrupole couplings", "method": {"name": "r²SCAN", "program": "dft", "known_error": "In our tests on 74 crystals, 83 quadrupole couplings of various elements lay typically 10% from the measured ones, and within 25% four times in five, though small ones can be far off."}, "notes": ["The gradients are for atoms at rest. Vzz is the tensor's principal value of largest size. A coupling is the size of eQVzz/h, for the isotope's tabulated quadrupole moment Q (Stone, IAEA, INDC(NDS)-0833, 2021)."], "caution": "Some of these results are doubtful; see the notes after them.", "structure": {"cell": {"a": 4.215, "c": 2.987}, "sites": [["Ru", "2e", 0, 0.5, 0.5], ["Al", "1a", 0, 0, 0], ["Ge", "1c", 0.5, 0.5, 0]], "relaxed_in": "r²SCAN", "starting_structure": "a calculated one from the Open Quantum Materials Database"}, "values": {"sites": {"Ru": {"Vzz_1e21_V_per_m2": -3.11, "asymmetry": 0.12, "isotope": "101Ru", "quadrupole_coupling_size_MHz": 34.5, "highest_NQR_line_MHz": 10.3}, "Al": {"Vzz_1e21_V_per_m2": -0.97, "asymmetry": 0.0, "Vzz_axis": "along c", "isotope": "27Al", "quadrupole_coupling_size_MHz": 3.45, "highest_NQR_line_MHz": 1.04}, "Ge": {"Vzz_1e21_V_per_m2": 2.74, "asymmetry": 0.0, "isotope": "73Ge", "quadrupole_coupling_size_MHz": 13.0, "highest_NQR_line_MHz": 2.17}}}, "ground_state": {"method": "r²SCAN", "program": "dft", "energy_above_hull_meV_per_atom": 2, "magnetic_order": "none"}, "notes_on_the_results": {"notes": ["By Löwdin's projections, Al's p orbital along the axis of Vzz holds 0.74 electrons, and the two across it 0.68 each on average. These counts move charge from anions to cations, so they compare only between sites with like neighbours, and to about 0.03 electron. In our tests an imbalance of under 0.2 electron followed the gradient poorly.", "At Ru and Ge, a coarser mesh of k-points may change the gradient by up to a quarter, or by 0.04 × 10²¹ V/m² where it is small."]}, "run_times": {"this_property": ["r²SCAN single point with electric field gradients (4 atoms, 18,772 k-points): 10 s on 16 vCPUs (AMD EPYC).", "r²SCAN single point with electric field gradients (4 atoms, 7,200 k-points): 18 s on 4 vCPUs (AMD EPYC).", "r²SCAN single point (4 atoms, 3,872 k-points): 15 s on 4 vCPUs (AMD EPYC).", "Together these used 4.9 vCPU-minutes."]}}